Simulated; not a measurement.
{"formula": "Mg30FeVO32", "space_group": "P4/mmm", "property": "orbital make-up of the electronic states", "method": {"name": "r²SCAN+U (U = 2.5 eV on Fe and 1 eV on V), with Löwdin's projections of the states", "program": "our DFT code", "known_error": "In our tests on eleven compounds of Cr to Ni, VASP's U, which acts on other orbitals than our DFT code's, gave the d states 1 to 9 points more of the valence edge, in one made the lowest empty state another band's, and moved the d states' centre up by up to 0.4 eV and the anion's p down by up to 0.6 in the five where those were compared, while another choice of orbitals often changes a share by 10 to 60% of itself."}, "notes": ["Our DFT code projects the states on free atoms' orbitals, made orthogonal by Löwdin's method, and our own script averages over energy, so counts and shares are approximate.", "A shell's centre is the mean energy of the middle 80% of its filled states, over all its element's atoms, and its marks are the means around their 10% and 90% points. Its count includes its share of the bonds, so a formally empty shell has one too.", "What a shell has below the lowest energy that is counted, as in the 2s bands of N, O and F, is left out, so its count can be short.", "Energies are from the valence-band top, and states are counted down to −12 eV. A shell may have gaps between its marks, so its centre is a mean and needn't be a level. Weight in a distant band can pull a mark far out, and the centre too.", "The U lowers the filled states of the shell that it acts on and raises the empty ones, so these figures depend on its size.", "The shares of the highest filled and the lowest empty state are means over any states that are degenerate with them. Those within 0.3 eV can differ, since a flatter band nearby can outweigh that state.", "The rest of the states lies in shells that aren't named, such as most elements' outer s, or in no orbital, as between the atoms. Most metals' empty p shells aren't projected on, so their neighbours' counts and shares take in part of that weight.", "The remaining notes are on the crystal's structure and ground state.", "In our tests on oxides, the gap in r²SCAN with a U missed measured ones by 0.5 eV on average, and was about as often too wide as too narrow.", "r²SCAN+U can choose the wrong magnetic order, or give one to a crystal that really has none."], "caution": "The crystal's structure or ground state is in some doubt; see the notes after the results.", "structure": {"cell": {"a": 8.437, "c": 8.413}, "sites": [["Mg", "1a", 0, 0, 0], ["Mg", "1c", 0.5, 0.5, 0], ["Mg", "2e", 0, 0.5, 0.5], ["Mg", "2f", 0, 0.5, 0], ["Mg", "4j", 0.25, 0.25, 0], ["Mg", "4k", 0.2493, 0.2493, 0.5], ["Mg", "8s", 0.2513, 0, 0.2501], ["Mg", "8t", 0.2497, 0.5, 0.2498], ["Fe", "1b", 0, 0, 0.5], ["V", "1d", 0.5, 0.5, 0.5], ["O", "2g", 0, 0, 0.2497], ["O", "2h", 0.5, 0.5, 0.2452], ["O", "4i", 0, 0.5, 0.2485], ["O", "4l", 0.2494, 0, 0], ["O", "4m", 0.2562, 0, 0.5], ["O", "4n", 0.2496, 0.5, 0], ["O", "4o", 0.2462, 0.5, 0.5], ["O", "8r", 0.2498, 0.2498, 0.2502]], "relaxed_in": "r²SCAN+U (U = 2.5 eV on Fe and 1 eV on V)", "starting_structure": "a calculated one from the Materials Project"}, "values": {"filled_shells": {"Fe 3d": {"electrons_per_atom": 6.2, "centre_eV": -4.44, "lower_mark_eV": -7.2, "upper_mark_eV": -1.3}, "V 3d": {"electrons_per_atom": 3.6, "centre_eV": -1.07, "lower_mark_eV": -5.8, "upper_mark_eV": 0.0}, "O 2p": {"electrons_per_atom": 5.5, "centre_eV": -4.92, "lower_mark_eV": -6.9, "upper_mark_eV": -3.6}}, "shares_within_0.3_eV_of_the_valence_band_top_percent": {"V 3d": 86, "O 2p": 12, "the rest": 2}, "shares_within_0.3_eV_of_the_conduction_band_bottom_percent": {"Fe 3d": 92, "O 2p": 4, "the rest": 4}, "shares_of_the_highest_filled_state_percent": {"V 3d": 86, "O 2p": 13, "the rest": 2}, "shares_of_the_lowest_empty_state_percent": {"Fe 3d": 92, "O 2p": 4, "the rest": 3}, "other_spins_edge_below_the_valence_band_top_eV": 1.06, "other_spins_edge_above_the_conduction_band_bottom_eV": 0.13, "top_and_bottom_have_opposite_spins": true}, "ground_state": {"method": "r²SCAN+U", "program": "our DFT code", "energy_above_hull_meV_per_atom": 15, "magnetic_order": "ferromagnetic", "kind_of_order_is_decided_in_this_method": false}, "notes_on_the_results": {"notes": ["The remaining notes are on the crystal's structure and ground state.", "The lowest calculated mixture of competing phases rests on the fitted energy of Fe, with which that metal's compounds are usually off by 0.1 eV for each of its atoms, and seldom by over 0.3. Alloys and other metal-rich compounds of Fe are left out in r²SCAN+U, and one of them might lower the mixture.", "The magnetic order is undecided, since the lowest states are too close to rank with confidence.", "The electrons with a U may settle in several states, and this is the lowest that a search found in this cell."]}, "run_times": {"this_property": ["Our DFT code, r²SCAN+U single point with density of states (64 atoms, 3×3×3 k-mesh, 7×7×7 k-mesh for the density of states, spin-polarised): 2.8 min on 16 vCPUs (AMD EPYC)."]}}